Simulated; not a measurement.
{"formula": "Gd2S3", "space_group": "Pnma", "property": "effective masses", "method": {"name": "r²SCAN without spin–orbit coupling or phonons, as the bare bands' conductivity masses, averaged over each edge's carriers at 300 K", "program": "The DFT code and BoltzTraP2 26.3.1", "known_error": "We have no test on magnets, whose masses depend strongly on the functional."}, "notes": ["A carrier's mass is the harmonic mean over directions.", "The distance to the next band is the least at one k-point, among the states within 0.1 eV of the edge.", "Spin–orbit coupling on its heavy atoms can change the masses markedly.", "The moments are held in their order, which a real crystal may have lost at 300 K. Another order, even of nearly the same energy, can halve or double a heavy mass.", "Coordinates of k are in the reciprocal axes of the conventional cell.", "The remaining notes are on the crystal's structure and ground state.", "r²SCAN can choose the wrong magnetic order, or give one to a crystal that really has none."], "values": {"electron_mass_mₑ": 0.44, "electron_masses_by_direction_mₑ": {"along b": 0.4, "along c": 0.44, "along a": 0.48}, "electron_density_of_states_mass_mₑ": 0.43, "effective_density_of_conduction_states_at_300_K_per_cm3": 7e+18, "conduction_bottom_at": "Γ", "distance_to_the_next_conduction_band_of_its_spin_eV": 0.48, "hole_mass_mₑ": 1.1, "hole_masses_by_direction_mₑ": {"along c": 1.0, "along b": 1.1, "along a": 1.2}, "hole_density_of_states_mass_mₑ": 1.6, "effective_density_of_valence_states_at_300_K_per_cm3": 5.1e+19, "valence_top_at": "zone-boundary point k = (0.5, 0, 0)", "distance_to_the_next_valence_band_of_its_spin_eV": 0.0}, "structure": {"cell": {"a": 7.373, "b": 3.939, "c": 15.319}, "sites": [["Gd", "4c", 0.1412, 0.25, 0.2048], ["Gd", "4c", 0.2657, 0.25, 0.9572], ["S", "4c", 0.0107, 0.25, 0.3922], ["S", "4c", 0.1504, 0.25, 0.7813], ["S", "4c", 0.3754, 0.25, 0.5677]], "relaxed_in": "r²SCAN", "starting_structure": "a measured one from the Crystallography Open Database"}, "ground_state": {"method": "r²SCAN", "program": "dft", "energy_above_hull_meV_per_atom": 0, "magnetic_order": "antiferromagnetic"}, "notes_on_the_results": {"notes": ["The remaining notes are on the crystal's structure and ground state.", "At its size, the gap in r²SCAN is typically 20 to 40% too narrow, by our tests, and can be under half the real one."]}, "run_times": {"this_property": ["r²SCAN single point with band energies, 6 runs (20 atoms, 100 k-points, spin-polarised): from 51 s (bands at 32 k-points) to 4.2 min (bands at 246 k-points) on 16 vCPUs (AMD EPYC), summing to 15 min.", "BoltzTraP2, band interpolation and Boltzmann transport (20 atoms, 14 bands, 601 irreducible k-points): 12 s on 4 vCPUs (AMD EPYC).", "Together these used 4.1 vCPU-hours."]}}